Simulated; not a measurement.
{"material": "amorphous Y₀.₉Ta₀.₁O₁.₆ on GaN", "family": "amorphous insulators on GaN and silicon carbide", "design": {"channel": "GaN", "host": "Y", "guest": "Ta", "share": 0.1, "nitrogen": 0}, "what": "one cell of amorphous Y₀.₉Ta₀.₁O₁.₆", "formula": "Ta4Y34O61", "method": "Quenched from the melt with the learned potential PET-MAD, which also gave the vibrations, and relaxed with its cell in r²SCAN (our DFT code). The gap with vibrations is from one snapshot, so its difference from the gap at rest is noisy. A gap is at Γ. It passes over one filled level for every 20 anions, and up to as many empty ones that are spread over fewer than ten atoms. The optical permittivity is from r²SCAN in VASP.", "check_against_measurements": {"summary": "Barriers for holes were compared with 18 photoemission values from three groups, mostly of simple oxides on GaN. A change of insulator within one group's values was 0.63 eV off, against 1.03 eV for predicting no change, but among the metal oxides alone it was hardly better than predicting no change. Barriers for electrons failed the same check (1.6 eV off, no better than no change), and oxynitrides, the interface's own dipole and the other properties are unchecked.", "properties": {"barrier for holes": {"bar": "missed, with an error in a change of 0.63 eV, where 0.5 was allowed and predicting no change gives 1.03", "least_change_taken_as_resolved": "0.65 eV"}}, "failed": {"barrier for electrons": "an error in a change of 1.63 eV, against a bar of 0.50 and 1.60 for predicting no change"}}, "known_limit": "Against 12 measured cases on GaN and SiC, ten of this method's conduction edges were within about 0.8 eV, as often high as low. MgO's was about 3 eV too low, and that of an oxide of Al and Ti 1.5 eV too high. So a change in the barrier for electrons between insulators was no better than predicting none.", "caveats": ["By our own rule, a cell is partly crystallised if its cations' strongest Bragg peak is over half a perfect crystal's. Glassy ones have 0.15 to 0.4 of it, and some lie between.", "The hybrid's gaps of these glasses can miss those of real films by about 2 eV either way. Silica's is 9.9 eV against a measured 8.9 (Afanas'ev and Stesmans, 2000), and MgO's barriers on GaN are 2.3 eV for holes and 0.1 for electrons, against a measured 1.2 and 2.8 (Supardan and colleagues, 2019)."], "quench_ps": 13.8, "partly_crystallised": false, "density_g_cm3": 5.266, "optical_permittivity_zz": 3.835, "gap_ev": {"r2scan": 3.845, "hse06": 4.829, "dielectric_dependent_pbe0": 5.662, "dielectric_dependent_pbe0_with_vibrations": 5.381}, "cations": {"Ta": {"anions_around": 6.25, "median_bond_angstrom": 1.996}, "Y": {"anions_around": 6.235, "median_bond_angstrom": 2.289}}, "largest_force_left_ev_angstrom": 0.058, "structure_from_learned_potential": {"lattice_angstrom": [[11.419, 0.0, 0.0], [0.0, 11.419, 0.0], [0.0, 0.0, 11.419]], "sites_fractional": [["Ta", 0.688, 0.1311, 0.5428], ["O", 0.8203, 0.7444, 0.3948], ["O", 0.1575, 0.5097, 0.0974], ["Y", 0.5841, 0.4793, 0.9448], ["Y", 0.3143, 0.8213, 0.4454], ["Y", 0.4138, 0.7107, 0.9361], ["Y", 0.0354, 0.7303, 0.4066], ["Y", 0.3744, 0.3327, 0.7527], ["O", 0.2096, 0.2739, 0.851], ["O", 0.9435, 0.1407, 0.8159], ["O", 0.7383, 0.2354, 0.6653], ["Y", 0.9034, 0.8794, 0.1586], ["O", 0.3373, 0.9608, 0.5901], ["O", 0.0081, 0.9028, 0.329], ["O", 0.3446, 0.9884, 0.3315], ["Y", 0.1038, 0.1952, 0.705], ["Y", 0.6738, 0.8765, 0.4182], ["O", 0.372, 0.2494, 0.3394], ["Y", 0.5081, 0.3988, 0.2035], ["Y", 0.1489, 0.9152, 0.6801], ["O", 0.0559, 0.5941, 0.8045], ["O", 0.7956, 0.431, 0.573], ["O", 0.0308, 0.7841, 0.0444], ["O", 0.3862, 0.5056, 0.3297], ["Y", 0.7891, 0.3672, 0.3805], ["Y", 0.6354, 0.7158, 0.7268], ["O", 0.8949, 0.0841, 0.2012], ["O", 0.6267, 0.5501, 0.6103], ["Y", 0.8386, 0.3106, 0.8162], ["Y", 0.1313, 0.4482, 0.9094], ["Ta", 0.2611, 0.1452, 0.9573], ["O", 0.8136, 0.1686, 0.4234], ["Y", 0.2865, 0.6193, 0.1823], ["O", 0.6511, 0.0356, 0.8352], ["Y", 0.5865, 0.1706, 0.9569], ["Y", 0.9879, 0.5135, 0.638], ["O", 0.6787, 0.5414, 0.3772], ["Y", 0.4504, 0.9979, 0.7535], ["O", 0.346, 0.0458, 0.0662], ["O", 0.7674, 0.8065, 0.8257], ["Y", 0.2955, 0.387, 0.4676], ["O", 0.4117, 0.159, 0.8619], ["O", 0.5284, 0.6065, 0.8289], ["O", 0.1698, 0.4948, 0.5674], ["O", 0.2194, 0.0383, 0.8212], ["Y", 0.4461, 0.9068, 0.1729], ["Y", 0.0819, 0.3578, 0.1795], ["O", 0.237, 0.2587, 0.083], ["O", 0.7687, 0.2324, 0.9861], ["O", 0.4311, 0.5585, 0.0713], ["O", 0.7572, 0.9854, 0.5804], ["O", 0.7813, 0.4706, 0.9081], ["Y", 0.265, 0.136, 0.2305], ["O", 0.6817, 0.2968, 0.2315], ["O", 0.9138, 0.4058, 0.2456], ["Y", 0.8434, 0.9802, 0.7738], ["Y", 0.5033, 0.6044, 0.458], ["O", 0.5477, 0.7807, 0.0725], ["O", 0.9894, 0.3319, 0.0152], ["O", 0.0074, 0.3572, 0.7389], ["O", 0.5768, 0.3504, 0.7796], ["O", 0.0553, 0.0567, 0.5788], ["O", 0.9343, 0.5638, 0.4552], ["O", 0.2054, 0.7147, 0.3284], ["O", 0.5987, 0.0606, 0.4037], ["O", 0.3817, 0.6896, 0.5667], ["Y", 0.2456, 0.6336, 0.6889], ["O", 0.5859, 0.0398, 0.0962], ["Y", 0.7067, 0.1043, 0.2352], ["Ta", 0.7782, 0.6192, 0.5043], ["O", 0.5087, 0.3253, 0.0333], ["Y", 0.8043, 0.393, 0.0906], ["O", 0.1229, 0.0623, 0.0279], ["Y", 0.4037, 0.1113, 0.4804], ["O", 0.4539, 0.413, 0.5807], ["O", 0.796, 0.7371, 0.0675], ["O", 0.5349, 0.1139, 0.6197], ["Y", 0.923, 0.7179, 0.898], ["O", 0.2956, 0.4955, 0.8153], ["O", 0.6562, 0.5113, 0.1279], ["Y", 0.1677, 0.8772, 0.9664], ["O", 0.2814, 0.2398, 0.5995], ["O", 0.7189, 0.8978, 0.2366], ["O", 0.6418, 0.7393, 0.5351], ["O", 0.2618, 0.7851, 0.818], ["Y", 0.9887, 0.0802, 0.3895], ["O", 0.6217, 0.2936, 0.4804], ["O", 0.1429, 0.7698, 0.5598], ["Ta", 0.6256, 0.3849, 0.621], ["O", 0.8505, 0.9684, 0.986], ["O", 0.5181, 0.8416, 0.831], ["Y", 0.9419, 0.1311, 0.0144], ["O", 0.838, 0.653, 0.6553], ["O", 0.5011, 0.7743, 0.3347], ["Y", 0.6666, 0.6888, 0.1928], ["O", 0.0091, 0.871, 0.8045], ["O", 0.1116, 0.2095, 0.3154], ["Y", 0.6709, 0.8899, 0.9736], ["O", 0.3057, 0.794, 0.0838]]}, "structure_after_r2scan": {"lattice_angstrom": [[11.35, 0.031, 0.107], [0.031, 11.719, 0.028], [0.107, 0.028, 11.197]], "sites_fractional": [["Ta", 0.6868, 0.1314, 0.5473], ["O", 0.8076, 0.7368, 0.371], ["O", 0.1561, 0.5024, 0.0977], ["Y", 0.5725, 0.4797, 0.9486], ["Y", 0.3184, 0.8227, 0.4447], ["Y", 0.4194, 0.7186, 0.9352], ["Y", 0.0393, 0.7324, 0.4064], ["Y", 0.371, 0.3283, 0.7487], ["O", 0.2043, 0.2671, 0.8476], ["O", 0.9449, 0.1413, 0.8139], ["O", 0.7339, 0.2357, 0.6692], ["Y", 0.9012, 0.8798, 0.1641], ["O", 0.3423, 0.9599, 0.5891], ["O", 0.0015, 0.9015, 0.3372], ["O", 0.3453, 0.9923, 0.3322], ["Y", 0.1014, 0.1961, 0.6993], ["Y", 0.6693, 0.8777, 0.4169], ["O", 0.3793, 0.2537, 0.3364], ["Y", 0.5131, 0.3899, 0.2192], ["Y", 0.1539, 0.916, 0.6797], ["O", 0.0533, 0.5925, 0.8048], ["O", 0.7965, 0.4292, 0.5751], ["O", 0.0352, 0.7878, 0.052], ["O", 0.3855, 0.5069, 0.3293], ["Y", 0.7917, 0.3609, 0.3847], ["Y", 0.6454, 0.7169, 0.7266], ["O", 0.8959, 0.0808, 0.2054], ["O", 0.6265, 0.5498, 0.6089], ["Y", 0.8394, 0.3065, 0.8159], ["Y", 0.1266, 0.4427, 0.9053], ["Ta", 0.2601, 0.1423, 0.9549], ["O", 0.8161, 0.1713, 0.4291], ["Y", 0.2836, 0.6167, 0.1786], ["O", 0.6563, 0.0375, 0.8362], ["Y", 0.586, 0.1726, 0.9549], ["Y", 0.983, 0.5149, 0.6369], ["O", 0.6769, 0.5341, 0.3769], ["Y", 0.448, 0.9978, 0.756], ["O", 0.3436, 0.0422, 0.0652], ["O", 0.7754, 0.8109, 0.824], ["Y", 0.2942, 0.3897, 0.4654], ["O", 0.4125, 0.163, 0.8621], ["O", 0.5352, 0.6126, 0.8301], ["O", 0.1671, 0.4996, 0.5619], ["O", 0.2325, 0.0326, 0.8184], ["Y", 0.4462, 0.9071, 0.1733], ["Y", 0.0809, 0.3528, 0.179], ["O", 0.2369, 0.2545, 0.0808], ["O", 0.7685, 0.2269, 0.9925], ["O", 0.4265, 0.5664, 0.061], ["O", 0.7559, 0.9874, 0.5799], ["O", 0.7723, 0.4579, 0.9066], ["Y", 0.2716, 0.14, 0.231], ["O", 0.6845, 0.2948, 0.2371], ["O", 0.9128, 0.4024, 0.2451], ["Y", 0.848, 0.9815, 0.773], ["Y", 0.4997, 0.6036, 0.4627], ["O", 0.5516, 0.7824, 0.0747], ["O", 0.9874, 0.3276, 0.0131], ["O", 0.0079, 0.3578, 0.7347], ["O", 0.5683, 0.3526, 0.7803], ["O", 0.0563, 0.0538, 0.5809], ["O", 0.9353, 0.5699, 0.4494], ["O", 0.2094, 0.718, 0.327], ["O", 0.5996, 0.0636, 0.4055], ["O", 0.3795, 0.6927, 0.5699], ["Y", 0.2414, 0.6329, 0.6914], ["O", 0.5823, 0.0423, 0.0943], ["Y", 0.7051, 0.1047, 0.2318], ["Ta", 0.7757, 0.6185, 0.4933], ["O", 0.5122, 0.3236, 0.0447], ["Y", 0.7989, 0.3894, 0.0905], ["O", 0.1213, 0.062, 0.0245], ["Y", 0.4041, 0.1129, 0.4807], ["O", 0.4512, 0.4182, 0.5779], ["O", 0.7998, 0.7391, 0.0679], ["O", 0.5302, 0.1168, 0.6243], ["Y", 0.9308, 0.7267, 0.902], ["O", 0.2913, 0.4864, 0.8086], ["O", 0.6518, 0.5105, 0.13], ["Y", 0.173, 0.8801, 0.9713], ["O", 0.28, 0.2404, 0.5938], ["O", 0.7141, 0.907, 0.2337], ["O", 0.6431, 0.7366, 0.5316], ["O", 0.2616, 0.7816, 0.8205], ["Y", 0.9877, 0.0778, 0.3905], ["O", 0.6199, 0.2932, 0.4837], ["O", 0.144, 0.772, 0.5611], ["Ta", 0.6245, 0.3881, 0.622], ["O", 0.8532, 0.9691, 0.988], ["O", 0.5245, 0.8457, 0.8281], ["Y", 0.9412, 0.1295, 0.0159], ["O", 0.8354, 0.6525, 0.648], ["O", 0.4997, 0.7787, 0.3394], ["Y", 0.6697, 0.6848, 0.1931], ["O", 0.0157, 0.8757, 0.8095], ["O", 0.1127, 0.2069, 0.3164], ["Y", 0.6731, 0.8938, 0.9743], ["O", 0.3083, 0.7956, 0.0866]]}, "run_times": ["r²SCAN and HSE06 on the channel's crystal in our DFT code (4 atoms): 11 s on 16 vCPUs (Intel Xeon).", "melt, quench and vibrations of the glass with PET-MAD, 6 runs (99 atoms): 1,136 to 1,350 s each on 4 vCPUs (AMD EPYC, Intel Xeon).", "r²SCAN relaxation of the glass in our DFT code, 6 runs (99 atoms): 85 to 481 s each on 16 vCPUs (AMD EPYC, Intel Xeon).", "levels of the glass in our DFT code, once with HSE06 and twice with dielectric-dependent PBE0, 6 runs (99 atoms): 173 to 335 s each on 16 vCPUs (AMD EPYC).", "melt and quench of the insulator on the channel with PET-MAD, 10 runs (281 atoms): 1,402 to 5,610 s each on 16 vCPUs (AMD EPYC).", "r²SCAN relaxation of the stack in our DFT code, 10 runs (371 atoms): 332 to 709 s each on 16 vCPUs (AMD EPYC, Intel Xeon)."]}